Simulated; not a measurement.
{"formula": "SrMn2O4", "space_group": "Pmmn", "property": "band gap", "method": {"name": "HSE06, without phonons or spin–orbit coupling", "program": "dft", "known_error": "In our tests on 44 magnetic insulators of 3d metals, HSE06 missed the measured gap, mostly an edge of absorption, by 0.7 eV on average, and was usually too wide."}, "notes": ["Excitations within a partly filled d shell can absorb light far below this gap.", "Coordinates of k are in the reciprocal axes of the conventional cell.", "The remaining notes are on the crystal's structure and ground state.", "r²SCAN+U can choose the wrong magnetic order, or give one to a crystal that really has none."], "caution": "The crystal's structure or ground state is in some doubt; see the notes after the results.", "structure": {"origin_choice": 2, "cell": {"a": 5.649, "b": 11.562, "c": 5.702}, "sites": [["Sr", "2a", 0.25, 0.25, 0.1733], ["Sr", "2b", 0.25, 0.75, 0.3928], ["Mn", "4c", 0, 0, 0], ["Mn", "4e", 0.25, 0.0099, 0.5227], ["O", "4e", 0.25, 0.0941, 0.8715], ["O", "4e", 0.25, 0.5905, 0.1235], ["O", "8g", 0.0012, 0.5983, 0.6166]], "relaxed_in": "r²SCAN+U (U = 1.7 eV on Mn)", "starting_structure": "a guess, made by putting other elements into another crystal's structure, and relaxing or resizing it with learned potentials"}, "values": {"band_gap_eV": 3.57, "gap_type": "direct", "valence_top_at": "zone-boundary point k = (0.5, 0, 0)", "conduction_bottom_at": "zone-boundary point k = (0.5, 0, 0)", "least_direct_gap_eV": 3.57, "sizes_of_the_largest_moments_within_atomic_spheres_μB": {"Mn": 3.3}}, "ground_state": {"method": "r²SCAN+U", "program": "dft", "energy_above_hull_meV_per_atom": 9, "band_gap_eV": 2.11, "magnetic_order": "antiferromagnetic"}, "notes_on_the_results": {"notes": ["The conduction bands are as low at a point near k = (0.5, 0, 0.22), to within 0.01 eV.", "The remaining notes are on the crystal's structure and ground state.", "In its magnetic order, a distortion shifts atoms by up to 0.09 Å, which is averaged out in the structure that is given."]}, "run_times": {"this_property": ["HSE06 single point with band energies (28 atoms, 18 k-points, bands at 7 k-points, spin-polarised): 61 s on 16 vCPUs (AMD EPYC)."]}}